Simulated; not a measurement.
{"formula": "Ti3SnH2", "space_group": "Ama2", "property": "plasma frequency and Fermi velocity", "method": {"name": "r²SCAN", "program": "The DFT code and BoltzTraP2 26.3.1", "known_error": "In our tests on 28 metals, its plasma frequencies missed the measured ones by 13% in the median and were mostly too high, most of all in the magnets Fe and FeSn, at 1.7 and 2.6 times the measured."}, "notes": ["BoltzTraP2 interpolated the bands from 215 irreducible k-points. The sums over the Fermi surface are at 300 K, without spin–orbit coupling. The plasma frequency is Drude's, unscreened. All electrons are taken to have one mean free path λ, which isn't calculated. Correlations that make electrons heavier are left out.", "These are the figures of the magnetic order that is given, and can change much with that order."], "caution": "The crystal's structure or ground state is in some doubt; see the notes after the results.", "structure": {"cell": {"a": 5.345, "b": 7.586, "c": 7.503}, "sites": [["Ti", "4a", 0, 0, 0], ["Ti", "4b", 0.25, 0.1219, 0.3619], ["Ti", "4b", 0.25, 0.3739, 0.1192], ["Sn", "4b", 0.25, 0.2509, 0.7443], ["H", "4a", 0, 0, 0.4917], ["H", "4b", 0.25, 0.3728, 0.3728]], "relaxed_in": "r²SCAN", "starting_structure": "a calculated one, made by putting other elements into a structure from the Materials Project or the Crystallography Open Database and relaxing it with the learned potential PET-OMat"}, "values": {"plasma_frequency_eV": 2.79, "rms_fermi_velocity_1e5_m_per_s": 2.6, "resistivity_times_mean_free_path_1e-16_ohm_m2": 17.7, "lowest_plasma_frequency_eV": 2.69, "highest_plasma_frequency_eV": 2.87, "resistivity_times_mean_free_path_along_best_axis_1e-16_ohm_m2": 17.1, "resistivity_times_mean_free_path_along_worst_axis_1e-16_ohm_m2": 18.6, "spin_polarisation_of_current_percent": 8}, "ground_state": {"method": "r²SCAN", "program": "dft", "energy_above_hull_meV_per_atom": 12, "magnetic_order": "ferromagnetic"}, "notes_on_the_results": {"notes": ["The plasma frequency is 2.87 eV along b, 2.80 along c and 2.69 along a, with a root mean square of 2.79.", "The resistivity times λ is 17.1 × 10⁻¹⁶ Ω m² along b, 17.6 along c and 18.6 along a, with a harmonic mean of 17.7.", "The mean plasma frequency is 2.05 eV for the majority spin and 1.89 eV for the minority spin, which add in squares. In these sums the two spins have 0.24 and 0.31 states per eV and atom, with root-mean-square velocities of 2.89 and 2.36 × 10⁵ m/s. With one relaxation time, the current's spin polarisation is 8%, in favour of the majority spin.", "The remaining notes are on the crystal's structure and ground state.", "DFT often gives a metal weak moments that the real one lacks, so this one's may not be real."]}, "run_times": {"this_property": ["r²SCAN single point with band energies, 3 runs (12 atoms, 600 k-points, spin-polarised): from 16 s (bands at 88 k-points) to 93 s (bands at 320 k-points) on 16 vCPUs, summing to 3.0 min.", "BoltzTraP2, band interpolation and Boltzmann transport, 2 runs (12 atoms, 17 bands): 5 s (88 irreducible k-points) and 6 s (215 irreducible k-points) on 4 vCPUs (AMD EPYC).", "Together these used 49 vCPU-minutes."]}}